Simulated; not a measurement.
{"material": "amorphous Sn₆₃Zn₁₉Si₁₀Ga₈ oxide", "family": "amorphous oxide semiconductors", "design": {"base": "Sn", "second": "Si", "second_percent": 10, "third": "Ga", "third_percent": 8, "fourth": "Zn", "fourth_percent": 19}, "nominal_atomic_percent": {"Ga": 2.89, "O": 63.9, "Si": 3.61, "Sn": 22.74, "Zn": 6.86}, "method": "One cell of this glass, which learned potentials quenched from the melt and DFT then relaxed. One cell's values scatter about the glass's. Springs kept the hot anions from pairing. So fast a quench leaves more disorder than a real glass has, and the composition may really crystallise or unmix. VASP then calculated the cells in r²SCAN+rVV10 at one k-point, without spin. A cell counts as relaxed if no force is over 0.15 eV/Å. A learned potential proposes how the ions follow a strain or a field, and directions in which it slides are pinned. That can leave one cell's modulus a fifth too high. The moduli are Voigt's averages, an upper bound. Neighbours are counted within 1.32 times the cation's usual distance to its three nearest anions, and their means are over the cations. The mean bond length averages each kind of bond's median. The formation energy is from the elements' crystals and molecules, whose runs had their own cutoff and k-meshes, with no correction. The electrons' responses are plain r²SCAN's. ε∞ is from our DFT code, by perturbation theory on a 3×3×3 mesh, with the cells as VASP had relaxed them. The ions' part of κ is VASP's, with Born charges from a finite field at one k-point. The spectrum is VASP's, of independent electrons on a 3×3×3 mesh, with the empty bands raised by HSE06's shift. Tauc's line is fitted where α is 30,000 to 200,000 per cm, and no gap is given where it ends well below the cells' lowest transitions. The index is at 633 nm, from our DFT code's ε∞, with that spectrum's dispersion.", "check_against_measurements": {"summary": "Against measurements on dense films and bulk glasses of oxides and oxynitrides, this method's mean error, and its root-mean-square error in a change, were: density 1% low and 5% (45 cases); Young's modulus 18% low and 21% (29 cases); index 1% high and 3% (34 cases); dielectric constant κ 3% low and 37% (76 cases); Tauc gap 13% low and 23% (31 cases, and 1 with no value). Over amorphous materials of all sorts, they were 1% high and 2% for 50 bond lengths, and 1% high and 13% for 53 coordination numbers. No formation energy or thermal conductivity was compared. Those cases had ε∞ from VASP's finite field at one k-point, so the index and κ with our DFT code's ε∞ haven't been compared with measurements.", "properties": {"density": {"bar": "met", "least_change_taken_as_resolved": "12%"}, "Young's modulus": {"bar": "missed, with an error in a change of 21% (23% among films), against a bar of 11% and 64% for predicting no change", "least_change_taken_as_resolved": "26%"}, "refractive index": {"bar": "missed, with an error in a change of 4.1% among films, against a bar of 3.5% and 19% for predicting no change", "least_change_taken_as_resolved": "7%"}, "dielectric constant κ": {"bar": "missed, with an error in a change of 37% (45% among films), against a bar of 15% and 90% for predicting no change", "least_change_taken_as_resolved": "57%"}, "mean bond length": {"bar": "missed, with an error in a change of 2.7% among films, against a bar of 2% and 22% for predicting no change", "least_change_taken_as_resolved": "4%"}, "mean coordination number": {"bar": "missed, with an error in a change of 13% (15% among films), against a bar of 10% and 69% for predicting no change", "least_change_taken_as_resolved": "17%"}}}, "atoms_in_the_cell": {"Ga": 2, "O": 64, "Si": 4, "Sn": 23, "Zn": 7}, "density_g_per_cm3": 5.972, "youngs_modulus_gpa": 110.332, "mean_coordination": 5.389, "mean_bond_length_angstrom": 2.009, "formation_energy_ev_per_atom": -1.864, "static_dielectric_constant": 14.437, "refractive_index": 2.047, "tauc_gap_ev": 2.497, "bulk_modulus_gpa": 81.225, "shear_modulus_gpa": 43.315, "electronic_dielectric_constant": 4.01, "hse06_gap_between_levels_at_gamma_ev": 2.436, "failures": [], "structure_from_the_learned_potential": {"cubic_cell_side_angstrom": 10.743, "positions_angstrom": {"Ga": [[9.793, 2.199, 7.662], [8.724, 6.779, 6.387]], "O": [[4.835, 0.695, 2.727], [4.786, 3.531, 4.999], [1.837, 1.636, 0.7], [5.55, 3.898, 8.073], [8.736, 3.407, 8.677], [3.84, 6.28, 8.453], [3.108, 3.156, 9.25], [8.809, 9.086, 1.081], [2.289, 1.955, 6.947], [5.023, 8.795, 8.655], [1.871, 0.064, 9.238], [6.773, 2.136, 9.718], [3.641, 9.472, 4.046], [9.621, 6.29, 10.384], [6.801, 2.38, 2.469], [6.408, 6.266, 9.867], [6.925, 10.713, 7.462], [9.502, 2.331, 4.421], [9.542, 0.69, 6.652], [1.34, 8.199, 3.211], [7.85, 8.481, 9.017], [0.23, 0.164, 2.928], [9.643, 5.941, 5.008], [10.652, 9.228, 8.173], [8.644, 8.636, 6.412], [9.361, 0.779, 9.196], [9.856, 6.93, 2.287], [6.569, 0.362, 0.8], [3.087, 7.025, 4.832], [1.495, 7.531, 9.287], [4.676, 0.812, 8.597], [7.364, 5.908, 7.273], [0.632, 2.375, 8.71], [7.247, 6.499, 1.711], [10.274, 3.825, 10.719], [9.626, 1.391, 0.986], [2.433, 4.303, 6.781], [1.323, 7.475, 6.607], [2.822, 1.292, 4.112], [1.333, 4.836, 8.881], [5.8, 8.655, 6.041], [3.394, 7.487, 0.364], [7.321, 4.445, 4.408], [3.847, 10.306, 0.198], [7.278, 7.089, 4.654], [1.482, 3.619, 4.091], [4.405, 5.03, 0.265], [4.498, 6.599, 2.754], [1.696, 5.667, 1.137], [10.385, 3.796, 6.775], [6.21, 8.469, 0.507], [4.981, 0.609, 5.437], [10.033, 6.613, 7.828], [7.467, 4.162, 0.471], [7.169, 2.693, 6.282], [6.147, 9.031, 3.418], [0.749, 9.589, 0.552], [3.044, 9.551, 6.775], [0.847, 10.275, 5.549], [4.781, 2.353, 0.644], [7.845, 0.39, 4.413], [5.061, 6.19, 6.171], [9.632, 4.419, 2.847], [9.344, 9.163, 3.966]], "Si": [[0.502, 7.757, 7.968], [1.952, 3.274, 8.073], [5.745, 1.467, 1.65], [4.138, 0.273, 4.103]], "Sn": [[2.724, 5.78, 10.045], [2.433, 9.075, 10.296], [6.145, 4.461, 6.208], [8.737, 9.962, 7.988], [5.315, 6.751, 0.951], [7.43, 2.378, 4.327], [5.743, 7.023, 8.061], [8.5, 2.565, 10.648], [10.461, 8.965, 2.265], [0.275, 0.769, 10.442], [2.955, 2.963, 5.32], [3.438, 1.4, 10.138], [10.438, 4.078, 4.793], [10.492, 5.308, 1.261], [5.877, 3.971, 10.038], [10.051, 4.87, 8.898], [7.482, 9.194, 4.879], [5.04, 7.543, 4.46], [8.29, 5.944, 3.353], [8.053, 7.521, 10.742], [9.964, 0.313, 4.66], [4.92, 10.17, 7.119], [2.029, 8.743, 5.104]], "Zn": [[2.971, 6.159, 6.667], [7.103, 9.625, 1.886], [1.651, 0.124, 7.25], [1.645, 1.397, 2.568], [2.535, 6.799, 2.614], [5.685, 10.009, 10.097], [6.383, 1.857, 7.874]]}}, "structure_relaxed_by_dft": {"cubic_cell_side_angstrom": 10.747, "positions_angstrom": {"Ga": [[9.778, 2.2, 7.656], [8.735, 6.786, 6.386]], "O": [[4.86, 0.682, 2.729], [4.804, 3.531, 5.006], [1.833, 1.644, 0.714], [5.543, 3.912, 8.076], [8.731, 3.419, 8.684], [3.838, 6.291, 8.461], [3.104, 3.162, 9.251], [8.814, 9.084, 1.075], [2.295, 1.952, 6.945], [5.012, 8.792, 8.661], [1.872, 0.068, 9.246], [6.776, 2.149, 9.726], [3.653, 9.468, 4.052], [9.618, 6.289, 10.383], [6.814, 2.378, 2.475], [6.413, 6.261, 9.87], [6.924, 10.712, 7.473], [9.491, 2.327, 4.432], [9.54, 0.679, 6.654], [1.339, 8.203, 3.206], [7.856, 8.456, 8.999], [0.228, 0.182, 2.933], [9.661, 5.937, 5.006], [10.656, 9.239, 8.19], [8.659, 8.65, 6.41], [9.366, 0.77, 9.207], [9.865, 6.933, 2.284], [6.582, 0.367, 0.793], [3.093, 7.033, 4.849], [1.495, 7.531, 9.294], [4.682, 0.805, 8.621], [7.381, 5.908, 7.287], [0.629, 2.377, 8.7], [7.254, 6.499, 1.712], [10.287, 3.827, 10.717], [9.64, 1.404, 0.999], [2.428, 4.301, 6.76], [1.32, 7.491, 6.609], [2.834, 1.289, 4.108], [1.337, 4.839, 8.866], [5.805, 8.655, 6.047], [3.387, 7.486, 0.383], [7.333, 4.445, 4.414], [3.843, 10.306, 0.209], [7.293, 7.087, 4.664], [1.464, 3.533, 4.071], [4.408, 5.03, 0.271], [4.502, 6.61, 2.755], [1.693, 5.65, 1.126], [10.386, 3.798, 6.766], [6.209, 8.475, 0.5], [4.989, 0.608, 5.44], [10.042, 6.617, 7.832], [7.475, 4.172, 0.485], [7.183, 2.691, 6.3], [6.15, 9.017, 3.415], [0.75, 9.588, 0.551], [3.045, 9.561, 6.774], [0.839, 10.278, 5.549], [4.782, 2.354, 0.651], [7.835, 0.383, 4.423], [5.074, 6.189, 6.175], [9.642, 4.414, 2.841], [9.341, 9.164, 3.958]], "Si": [[0.502, 7.766, 7.973], [1.948, 3.274, 8.065], [5.754, 1.471, 1.65], [4.145, 0.269, 4.098]], "Sn": [[2.728, 5.765, 10.045], [2.435, 9.076, 10.294], [6.166, 4.467, 6.219], [8.736, 9.963, 7.999], [5.322, 6.754, 0.956], [7.415, 2.37, 4.343], [5.752, 7.025, 8.066], [8.503, 2.572, 10.661], [10.464, 8.98, 2.267], [0.278, 0.771, 10.456], [2.973, 2.95, 5.317], [3.432, 1.407, 10.157], [10.438, 4.07, 4.785], [10.49, 5.312, 1.253], [5.885, 3.98, 10.043], [10.062, 4.869, 8.893], [7.481, 9.191, 4.88], [5.036, 7.548, 4.467], [8.3, 5.946, 3.354], [8.053, 7.525, 10.74], [9.957, 0.309, 4.66], [4.921, 10.172, 7.126], [2.029, 8.749, 5.101]], "Zn": [[2.966, 6.16, 6.67], [7.1, 9.629, 1.882], [1.635, 0.12, 7.256], [1.59, 1.514, 2.608], [2.546, 6.847, 2.54], [5.675, 10.026, 10.1], [6.374, 1.858, 7.885]]}}, "run_times": ["r²SCAN response to a field in our DFT code, 4 runs (100 to 102 atoms): 28 to 46 s each on one H100."]}